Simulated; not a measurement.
{"formula": "MgNb3Ir4", "space_group": "P4/mmm", "property": "orbital make-up of the electronic states", "method": {"name": "r²SCAN, with Löwdin's projections of the states", "program": "our DFT code", "known_error": "In our tests on 61 crystals, our DFT code and VASP agreed within 0.05 eV on a centre and 1 point on a share nine times in ten, but another choice of orbitals often changes a share by 10 to 60% of itself, and typically moves a centre by 0.1 eV, or by 0.3 for an early metal's d and 0.7 for a metal's p."}, "notes": ["Our DFT code projects the states on free atoms' orbitals, made orthogonal by Löwdin's method, and our own script averages over energy, so counts and shares are approximate.", "A shell's centre is the mean energy of the middle 80% of its filled states, over all its element's atoms, and its marks are the means around their 10% and 90% points. Its count includes its share of the bonds, so a formally empty shell has one too.", "Energies are from the Fermi level, and states are counted down to −12 eV, or −17 for Nb 4d. A shell may have gaps between its marks, so its centre is a mean and needn't be a level. Weight in a distant band can pull a mark far out, and the centre too.", "Densities of states are of both spins, and are converged to about 5%, except beside narrow peaks and in dips. Those at the Fermi level are averaged over about 0.1 eV, so beside a steep edge they take in its tail.", "The rest of the states lies in shells that aren't named, such as most elements' outer s, or in no orbital, as between the atoms. Most metals' empty p shells aren't projected on, so their neighbours' counts and shares take in part of that weight.", "These states are calculated without spin–orbit coupling, which would split Ir 5d."], "values": {"filled_shells": {"Nb 4d": {"electrons_per_atom": 4.1, "centre_eV": -2.89, "lower_mark_eV": -5.4, "upper_mark_eV": -0.4}, "Ir 5d": {"electrons_per_atom": 8.0, "centre_eV": -3.11, "lower_mark_eV": -5.1, "upper_mark_eV": -1.1}}, "states_at_the_fermi_level_per_eV_per_atom": 0.82, "mean_states_per_eV_per_atom_in_ranges_from_the_fermi_level": {"−1.5 to 0 eV": 0.8, "−0.3 to 0 eV": 0.84, "0 to 0.3 eV": 0.73, "0 to 1.5 eV": 0.52}, "shares_at_the_fermi_level_percent": {"Nb 4d": 54, "Ir 5d": 31, "the rest": 15}, "states_at_the_fermi_level_per_eV_per_atom_of_its_element": {"Nb 4d": 1.18, "Ir 5d": 0.52}}, "structure": {"cell": {"a": 2.915, "c": 14.755}, "sites": [["Mg", "1a", 0, 0, 0], ["Nb", "1b", 0, 0, 0.5], ["Nb", "2g", 0, 0, 0.2415], ["Ir", "2h", 0.5, 0.5, 0.122], ["Ir", "2h", 0.5, 0.5, 0.3716]], "relaxed_in": "r²SCAN", "starting_structure": "a calculated one from the Alexandria database"}, "ground_state": {"method": "r²SCAN", "program": "our DFT code", "energy_above_hull_meV_per_atom": 37, "magnetic_order": "none"}, "notes_on_the_results": {"notes": ["Within 1.5 eV of the Fermi level the density of states, per eV and atom and averaged over about 0.1 eV, is highest (0.93) at the lower end of that range. Within 1.5 eV of the Fermi level it is lowest (0.34) at +1.05 eV."]}, "run_times": {"this_property": ["Our DFT code, r²SCAN single point with density of states (8 atoms, 432 k-points, 2,420-point k-mesh for the density of states): 16 s on 16 vCPUs (AMD EPYC)."]}}